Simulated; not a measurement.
{"material": "amorphous Zn₅₀Ga₂₃Sn₁₅W₁₂ oxide", "nominal_atomic_percent": {"Ga": 9.18, "O": 60.08, "Sn": 5.99, "W": 4.79, "Zn": 19.96}, "how_its_cells_were_made": "The learned potential PET-MAD-S 1.6 cooled 6 melts of about 100 atoms (starting temperature 2900 to 3300 K) at 63 to 73 K/ps, with its pressure corrected to DFT's, to 45% of their starting temperature, and then to 300 K in a few ps. VASP, in r²SCAN+rVV10 without spin, then relaxed each glass's atoms and volume at 0 K. Springs kept the hot anions from pairing. So fast a quench leaves more disorder than a real glass has, and the composition may really crystallise or unmix.", "cell": "Number 1 of 6. One cell's values scatter about the glass's.", "atoms_in_the_cell": {"Ga": 10, "O": 62, "Sn": 6, "W": 5, "Zn": 20}, "structure": {"method": "A learned potential's quench, last relaxed in r²SCAN+rVV10 by our DFT code.", "cubic_cell_side_angstrom": 10.895, "positions_angstrom": {"Ga": [[8.05, 9.58, 9.87], [7.42, 9.81, 7.03], [4.77, 2.2, 9.8], [6.81, 7.52, 4.28], [4.62, 8.75, 6.19], [9.45, 1.41, 8.3], [0.83, 2.45, 3.23], [6.63, 3.69, 8.25], [1.81, 1.47, 8.82], [3.99, 9.98, 9.64]], "O": [[9.31, 5.59, 6.14], [1.9, 8.95, 2.51], [3.32, 9.21, 7.81], [5.6, 5.57, 0.93], [4.53, 8.19, 9.87], [7.19, 7.92, 6.01], [2.92, 2.32, 10.24], [10.87, 1.4, 9.46], [1.73, 3.18, 8.01], [2.18, 10.69, 9.72], [10.31, 1.99, 6.73], [7.73, 7.97, 0.33], [6.58, 5.63, 4.35], [3.15, 9.38, 5.15], [4.96, 2.92, 7.86], [9.73, 7.97, 6.5], [0.38, 10.27, 5.14], [2.82, 5.28, 0.57], [5.06, 7.9, 4.48], [8.58, 4.87, 0.37], [6.39, 10.17, 0.08], [2.7, 6.4, 3.16], [1.29, 1.08, 2.09], [8.18, 8.14, 3.35], [7.89, 3.17, 5.29], [8.19, 10.56, 5.47], [3.93, 10.39, 0.7], [8.48, 3.09, 8.26], [6.24, 3.33, 10.0], [4.15, 4.11, 2.81], [4.89, 10.28, 3.04], [7.4, 8.53, 8.44], [8.25, 0.04, 8.42], [0.4, 9.96, 8.01], [0.11, 7.29, 4.18], [2.08, 2.75, 4.54], [9.8, 10.14, 2.98], [9.24, 6.07, 8.84], [7.04, 0.47, 2.64], [3.13, 5.37, 8.77], [10.06, 2.0, 3.88], [9.52, 2.32, 1.2], [8.85, 10.45, 0.45], [4.85, 0.54, 8.95], [4.53, 7.52, 1.84], [9.19, 4.86, 3.19], [10.31, 7.25, 1.31], [6.73, 5.3, 7.39], [0.82, 5.05, 5.77], [3.82, 4.55, 5.56], [6.93, 3.35, 2.59], [0.19, 4.35, 10.49], [1.47, 7.58, 6.69], [0.47, 9.95, 0.46], [1.66, 7.8, 9.71], [0.86, 4.17, 2.55], [4.58, 7.11, 7.0], [2.42, 0.82, 7.04], [5.15, 1.62, 5.19], [9.84, 8.62, 9.68], [5.7, 10.21, 6.44], [5.23, 1.79, 0.89]], "Sn": [[3.32, 7.27, 8.53], [10.18, 4.2, 1.37], [1.76, 9.83, 6.53], [9.08, 8.83, 1.66], [3.67, 8.68, 3.26], [8.13, 6.83, 7.41]], "W": [[5.61, 0.14, 1.42], [0.09, 6.72, 5.84], [0.63, 9.26, 9.7], [7.7, 4.24, 3.89], [3.97, 5.6, 1.83]], "Zn": [[4.62, 1.04, 6.97], [5.82, 7.6, 0.31], [9.39, 9.1, 4.74], [9.17, 6.72, 10.62], [9.5, 4.26, 9.44], [8.86, 1.09, 2.58], [9.43, 3.71, 6.47], [3.37, 4.06, 7.37], [6.32, 0.27, 4.56], [9.81, 0.76, 5.31], [5.3, 5.61, 6.07], [6.85, 4.07, 0.72], [0.84, 10.37, 3.17], [4.13, 2.92, 4.41], [1.02, 7.22, 2.36], [2.0, 4.23, 9.91], [2.21, 4.87, 4.36], [1.34, 2.4, 6.27], [10.42, 0.83, 0.39], [2.48, 0.77, 0.67]]}}, "density": {"method": "The volume that VASP's r²SCAN+rVV10 gave after the learned potential's quench.", "known_error": "It was 4% from the measured density (root mean square) in 45 oxide glasses and dense films.", "g_per_cm3": 5.94}, "thermal_conductivity": {"method": "Calculated by the harmonic theory of Allen and Feldman, in r²SCAN+rVV10 without spin, by our plane-wave PAW DFT code. That relaxed the cell's atoms again at its volume, to 0.003 eV/Å, and found its force constants by perturbation theory, at 500 eV and Γ. They were interpolated to 4×4×4 wavevectors, with the long-ranged forces of the Born charges. A mode's diffusivity sums its couplings to the others by the heat flux, and we gave that sum's delta function a Gaussian's standard deviation of 0.97 meV, which is four spacings of the lower half of the modes. The modes have Bose–Einstein statistics, and the structure is frozen at every temperature. Anharmonicity, the long free paths of sound waves, any electrons' heat and a film's interfaces are left out.", "known_error": "It usually reads low, and it failed its check on films. For about 55 bulk oxide glasses at room temperature, it gave a median 0.8 of the measured value, and 0.65 to 1.1 for eight in ten. About a quarter of those were measured as diffusivities, which we multiplied by our own heat capacities. For 19 oxide and nitride films the median was 0.8 too, but that range was 0.5 to 1.6, and it predicted the changes between one laboratory's films no better than assuming none. In–Zn and In–Ga–Zn oxides read 0.45 to 0.75, and no oxide of Hf or Zr could be checked. Other temperatures are nearly unchecked, and the cold values can be much lower still, as Si₃N₄'s was at 100 K.", "at_300_k_w_per_m_k": 0.713, "along_x_y_and_z_at_300_k_w_per_m_k": [0.721, 0.619, 0.801], "by_temperature_w_per_m_k": {"100 K": 0.42, "150 K": 0.542, "200 K": 0.622, "250 K": 0.676, "300 K": 0.713, "400 K": 0.76, "500 K": 0.785, "600 K": 0.8}}, "dielectric_response": {"method": "Perturbation theory in r²SCAN+rVV10 by our DFT code, on a shifted 2×2×2 mesh, with the ions' part from the harmonic modes at Γ. One soft mode can dominate that part in a cell.", "known_error": "These weren't themselves checked against measurements. In 356 oxide cells both constants were a median 2% above those of a method in VASP, whose static constant erred by about 25% against measured oxides. That one was 1.6 to 1.8 times too high for five of nine films with much La or Zr, and only 0.4 to 0.6 of the four highest measured constants, those of Nb₂O₅, SrTa₂O₆, LaLuO₃ and a bismuth borate.", "electronic_dielectric_constant": 3.92, "static_dielectric_constant": 12.6, "mean_born_charges_e": {"Ga": 3.0, "O": -1.97, "Sn": 4.0, "W": 4.78, "Zn": 2.22}}, "run_times": ["r²SCAN+rVV10 relaxation, perturbation theory with a field and Allen–Feldman sums in our DFT code (103 atoms): 627 s on 16 vCPUs (AMD EPYC)."]}